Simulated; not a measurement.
{"formula": "Ta2O5", "space_group": "C2/c", "property": "point defect", "of": {"defect": "interstitial Mg"}, "method": {"name": "DD-RSH-CAM supercell at one k-point, with the atoms relaxed from where r²SCAN left them after a search in PBEsol, and corrected for its size, with r²SCAN's changes of energy in a larger supercell of 168 atoms", "program": "VASP 6.6.1, with our DFT code for the band gap and the permittivities, and pydefect 0.10.1 for the correction", "known_error": "This sort of defect wasn't checked systematically, but donors' levels deeper than 0.1 eV were 0.4 eV from measured ones on average, and anion vacancies' 0.2 eV; those tests had no larger supercell and no relaxation in the hybrid. This method failed a later check on impurities of many sorts, though it would have passed without the cases in Ge. It missed 6 of 24 measured levels, and we allowed at most a fifth. With each missed one put at a band edge, it was off by 19% of the gap on average, and a guess of mid-gap by 28%. That leaves out 82 more, which it hadn't settled or hadn't been run for. Of the 17 in hosts other than Ge it missed 3, and was off by 14%, against that guess's 25%."}, "notes": ["Charges from +2 to 0 were calculated, in a supercell of 70 atoms whose images lie 9.7 Å apart. There, at one mean-value k-point, away from Γ, VASP relaxed 18 defect structures with PBEsol, and then, with r²SCAN, the best at each charge that the defect held. A relaxation stops, often at its first step in the second functional, once it is predicted to gain under 4 meV more in the first or 8 meV in the second, and that gain is counted. One that runs out of steps may have up to 50 meV left. The size correction (after Kumagai and Oba) uses a static permittivity of 20 to 47 by axis.", "Only its likeliest places were calculated, so a lower one may have been missed. Only the nearest neighbours are listed, so longer bonds may be left out.", "The remaining notes are on the crystal's structure and ground state.", "In a wide-gap oxide of Ti, V, Nb, Ta, Mo or W, the gap in r²SCAN is typically 0 to 15% below the measured edge of absorption, by our tests."], "caution": "Some of these results are doubtful; see the notes after them.", "structure": {"cell": {"a": 12.82, "b": 4.867, "c": 5.534, "beta": 103.83}, "sites": [["Ta", "8f", 0.1403, 0.2463, 0.2653], ["O", "4e", 0, 0.1032, 0.25], ["O", "8f", 0.1103, 0.4452, 0.975], ["O", "8f", 0.2049, 0.0707, 0.6276]], "relaxed_in": "r²SCAN", "starting_structure": "a calculated one from the Open Quantum Materials Database"}, "values": {"host_band_gap_eV": 5.71, "stable_charges": [2, 1, 0], "further_charges_may_be_stable": true, "transition_levels": [{"charges": "+2/+1", "above_valence_band_eV": 4.99, "below_conduction_band_eV": 0.71}, {"charges": "+1/0", "above_valence_band_eV": null, "below_conduction_band_eV": null}], "capture_of_a_carrier": {"charge_before": 1, "captures": "hole", "zero_phonon_line_eV": 4.99, "relaxation_energy_eV": 0.78, "mean_phonon_energy_meV": 92, "huang_rhys_factor": 8.5, "classical_barrier_to_nonradiative_capture_eV": 5.69, "emission_peak_if_radiative_eV": 4.21, "emission_width_at_300_K_eV": 0.65}}, "ground_state": {"method": "r²SCAN", "program": "our DFT code", "energy_above_hull_meV_per_atom": 0, "magnetic_order": "none"}, "notes_on_the_results": {"notes": ["VASP then relaxed the perfect cell and two of the defect's structures in DD-RSH-CAM, on the same lattice. The perfect cell's atoms moved by up to 0.07 Å, which gained 0.40 eV, and the defect's structures were given the same moves beforehand. The valence-band top is the perfect cell's highest level, moved by r²SCAN's step from its k-point to the true top. The gap of 5.71 eV is DD-RSH-CAM's by our DFT code on r²SCAN's structure, plus the 0.03 eV by which relaxing widened it at the cell's k-point. These values leave out spin–orbit coupling, which narrows the ground state's gap by 0.04 eV. DD-RSH-CAM's share of exact exchange falls from 100% at short range to 20% at long range, which is the inverse of the crystal's electronic permittivity, and is half way between at 0.3 Å. Where a band edge is made of d levels whose shell isn't full, DD-RSH-CAM's gap can be far too wide: by 1 to 3 eV in the monoxides from MnO to NiO (Liu et al., 2020, J. Phys.: Condens. Matter 32, 015502). In our tests it is 0.7 eV too wide in TiO₂, whose shell is empty, and in LiCoO₂, whose cobalt has no moment, it is 6.5 eV where HSE06 gives 4.2.", "With r²SCAN, VASP also relaxed the states that are stable or nearly so in a larger supercell, of 168 atoms whose images lie 12.8 Å apart, and corrected them likewise. That changed their energies by 0.00 eV at +2 and −0.07 eV at +1. DD-RSH-CAM wasn't run in that cell, and its energies at those charges are given the same changes.", "As the Fermi level rises through the gap, the defect's charge goes from +2 to +1, then 0. (+2/+1) lies 4.99 eV above the valence-band top and 0.71 eV below the conduction-band bottom. (+1/0) isn't settled: at a charge of 0, a further electron may well be held like the one before it, but this method can't show by how much. It isn't known whether the defect can turn negative.", "Counting from the valence-band top, the study from r²SCAN's energies, in HSE06's gap of 4.7 eV, has (+2/+1) at 4.21 eV; (+1/0) not settled. That puts (+2/+1) 0.48 eV below HSE06's conduction-band bottom. That study's energy at a charge of +1 isn't plain r²SCAN's, whose self-interaction tends to spread a carrier. The trapped electron's energy is taken from its orbital, as calculated in the same structure without that carrier. Not all of that study's levels are settled.", "At a charge of +2, it has 6 O at 1.95 to 2.30 Å. At a charge of +1, with one unpaired electron and 63% of the atoms' spin on one Ta, it has 6 O at 1.95 to 2.32 Å.", "The defect's own relaxation in DD-RSH-CAM gained 0.05 eV at +2 and 0.06 eV at +1. With self-interaction taken out, the study in r²SCAN traps an electron 0.48 eV from the conduction-band bottom, at a charge of +1. Methods can differ by half an eV or more on such a carrier, even on one structure.", "At a charge of +1 the defect can capture a hole from the valence-band top, which frees 4.99 eV. The atoms then move, by 1.5 amu^½ Å in mass-weighted distance, and give 0.78 eV to phonons, so the emission peaks at 4.21 eV. Of that relaxation, 0.31 eV is the correction for the cell's size, mostly for the ions' polarisation beyond it. The motion and its forces are only those within the cell. By the forces that set off that motion, the phonons' mean energy is 92 meV, and so the Huang–Rhys factor is 8.5. That makes the band 0.63 eV wide at half its height in the cold, and 0.65 eV at 300 K. The two states' parabolas cross 5.7 eV up, which is the classical barrier to capture without light. Any error in DD-RSH-CAM's gap passes into these energies. Stiff modes rule the phonons' mean energy, so the Huang–Rhys factor is a lower bound. This hybrid's light wasn't checked against measurement.", "The functionals r²SCAN and DD-RSH-CAM agree that this defect can turn positive (a donor level), but not on its charges: in r²SCAN it is stable at a charge of +2 and +1; in DD-RSH-CAM at +2, +1 and 0. A level counts here however deep it is, and needn't dope the crystal. In r²SCAN a state at a disputed charge isn't counted, so that difference may not be real. Further charges may be stable in each. The defect has no settled list of charges in HSE06. No level has a value in two of them. These results aren't independent: each hybrid starts from r²SCAN's structures and spins and tries no other charge, and r²SCAN takes HSE06's band edges.", "Across a series of dopants between the atoms in this crystal, r²SCAN, HSE06 and DD-RSH-CAM mostly agree on the trend of the levels that all three give as values. Among 7 dopants, 13 pairs of those levels have the same charges and lie at least 5% of the gap apart in some functional, and all three put 11 of these pairs in the same order. That leaves out any level that one of them doesn't settle, on which they may agree less. On whether a dopant can turn positive, negative, both or neither anywhere in the gap, they agree for 6 of the 6 whose stable charges all three give."]}, "run_times": {"this_property": ["Our DFT code, r²SCAN DFPT permittivity and Born charges with their ground state (14 atoms, 60 k-points, further k-points of its own for the field's response): 9 s on 16 vCPUs (Intel Xeon).", "Our DFT code, RPA@r²SCAN dielectric matrix at one q-point with its ground state (14 atoms, 6 k-points, 699 empty bands, 150 eV screening cutoff): 12 s on 16 vCPUs (AMD EPYC).", "Our DFT code, DD-RSH-CAM single point (14 atoms, 36 k-points): 28 s on 16 vCPUs (AMD EPYC).", "Our DFT code, DD-RSH-CAM's screened stand-in single point with band energies (14 atoms, 36 k-points, bands at 7 k-points): 66 s on 16 vCPUs (AMD EPYC).", "Our DFT code, r²SCAN single point (14 atoms, 60 k-points): 4 s on 4 vCPUs (AMD EPYC).", "Our DFT code, HSE06 single point with band energies (14 atoms, 36 k-points, bands at 7 k-points): 61 s on 16 vCPUs (AMD EPYC).", "Our DFT code, r²SCAN single point with band energies (14 atoms, 120 k-points, bands at 4 k-points): 8 s on 4 vCPUs (AMD EPYC).", "Our DFT code, r²SCAN DFPT Γ-point phonons, permittivity and Born charges with their ground state (14 atoms, 60 k-points, further k-points of its own for the field's response): 23 s on 16 vCPUs (AMD EPYC).", "pydefect, finite-size charge corrections, 22 runs: 2 to 7 s each on 4 vCPUs (AMD EPYC), summing to 63 s.", "Its runs, timed or not, include those on the perfect crystal, and the semilocal search for the defect's structures."]}}